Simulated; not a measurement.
{"formula": "Zn2FeWO6", "space_group": "P2_1/c", "property": "altermagnetism and spin splitting", "method": {"name": "r²SCAN+U (U = 2.5 eV on Fe and 3 eV on W)", "program": "dft", "known_error": "Its classing of a given order agreed with a second analysis for all 137 antiferromagnets in our tests, so it is as sure as the calculated order and structure."}, "notes": ["The values leave out spin–orbit coupling.", "The remaining notes are on the crystal's structure and ground state.", "In our tests on oxides, the gap in r²SCAN with a U missed measured ones by 0.5 eV on average, and was about as often too wide as too narrow.", "r²SCAN+U can choose the wrong magnetic order, or give one to a crystal that really has none."], "structure": {"cell": {"a": 5.209, "b": 5.183, "c": 9.288, "beta": 122.33}, "sites": [["Zn", "4e", 0.2231, 0.0236, 0.7385], ["Fe", "2a", 0, 0, 0], ["W", "2d", 0.5, 0, 0.5], ["O", "4e", 0.1573, 0.1028, 0.2737], ["O", "4e", 0.2295, 0.6685, 0.0505], ["O", "4e", 0.4419, 0.1913, 0.0884]], "relaxed_in": "r²SCAN+U (U = 2.5 eV on Fe and 3 eV on W)", "starting_structure": "a calculated one from the Alexandria database"}, "values": {"is_altermagnet": false, "largest_spin_moment_within_a_sphere_μB": 3.39, "best_other_order_less_best_altermagnet_meV_per_magnetic_atom": -4.6}, "ground_state": {"method": "r²SCAN+U", "program": "dft", "energy_above_hull_meV_per_atom": 85, "magnetic_order": "antiferromagnetic"}, "notes_on_the_results": {"notes": ["In the calculated order, spins are parallel out to 5.18 Å, and opposed in all of the Fe–Fe pairs at 5.21 Å and in all at 5.32 Å. The real crystal's pattern can be another.", "It isn't an altermagnet, since a translation takes one spin's atoms to the other's, which makes the two spins' bands the same at every k-point. Of the orders that were searched, the best altermagnet lies 4.6 meV per Fe higher. That compares the best order of each sort on the structure and k-points of the search's rougher runs, and so leaves out what each gains by relaxing.", "The remaining notes are on the crystal's structure and ground state.", "Another structure of this formula, one from the Materials Project in space group P1, lies 21 meV per atom below the crystal."]}}